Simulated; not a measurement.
{"formula": "MgRuIr2Ga4", "space_group": "R-3m", "property": "optical response and colour of a metal", "method": {"name": "r²SCAN", "program": "dft", "known_error": "In our tests on 21 metals, its reflectance near 633 nm missed the measured one by 4 percentage points in the median, but by 19 to 28 in copper, TiN and AuAl₂, and in an earlier test by 38 in VN."}, "notes": ["The spectrum is that of independent particles, without local fields or spin–orbit coupling. The free electrons' damping isn't calculated, but taken as 0.1 eV. The transitions between bands are smeared by 0.1 eV, and their lifetimes, which would smooth peaks and dips, are left out.", "A reflectance is a flat surface's at normal incidence, and the colour is that of its mirror reflection in daylight. They and ε are means over polarisations. The film is free-standing and has that mean ε, and the sunlight is AM1.5G. The sphere is far smaller than the wavelength, and a value for a range is a mean over photon energy.", "The lowest plasmon is taken as the first energy at which ε₁ rises through zero with an ε₂ under 2, or under 5 if that zero is sharp. The strongest peak of energy loss can lie far higher. Over 8 eV ε₁ often grazes zero, so the plasmon can be many eV wide, and another zero could have counted. Its energy hasn't been tested against measurement."], "structure": {"cell": {"a": 4.296, "c": 21.36}, "sites": [["Mg", "3a", 0, 0, 0], ["Ru", "3b", 0, 0, 0.5], ["Ir", "6c", 0, 0, 0.2536], ["Ga", "6c", 0, 0, 0.1305], ["Ga", "6c", 0, 0, 0.3795]], "relaxed_in": "r²SCAN", "starting_structure": "a calculated one from the Alexandria database"}, "values": {"unscreened_plasma_energy_of_free_electrons_eV": 4.77, "least_unscreened_plasma_energy_over_polarisations_eV": 3.01, "polarisation_of_plasmon_and_onset": "across c", "lowest_plasmon_eV": 19.44, "interband_onset_eV": null, "reflectance_percent": {"450 nm": 49, "550 nm": 53, "633 nm": 57, "650 nm": 57}, "permittivity_at_633_nm": {"ε1": -1.7, "ε2": 23}, "interband_ε2": {"0.5 eV": 12, "0.75 eV": 17, "1 eV": 24, "1.25 eV": 30, "1.5 eV": 24, "2 eV": 22, "3 eV": 10, "5 eV": 9.0}, "plasmonic_quality_−ε1/ε2_at_633_nm": 0.07, "colour_CIELAB": {"L*": 78, "a*": 3, "b*": 5, "C*": 6}, "sunlight_absorbed_by_an_opaque_piece_percent": 45, "daylight_through_a_10_nm_film_percent": 25, "width_of_hyperbolic_range_eV": 0.06, "absorption_of_a_small_sphere_in_water_um2_per_um3": {"400 to 700 nm": 17, "700 to 1350 nm": 5.0}, "mean_interband_ε2_from_800_to_2500_nm": 22}, "ground_state": {"method": "r²SCAN", "program": "dft", "energy_above_hull_meV_per_atom": 105, "magnetic_order": "none"}, "notes_on_the_results": {"notes": ["The free electrons' plasma energy is 4.77 eV (5.4 across c and 3.0 along c). The plasmon is given for light polarised across c, where the crystal conducts best. That polarisation's ε₁ first rises through zero at 1.44 eV, but with an ε₂ of 19 that is too damped to count as a plasmon. The lowest zero that is sharp, or has little loss, is the plasmon at 19.44 eV.", "Up to 8 eV, the mean ε₂ of the transitions between bands has local peaks of 30 at 1.2 eV and 15 at 6.6 eV. For light polarised across c, the ε₂ of the transitions between bands is already over 1 at 0.3 eV, the lowest energy that is looked at, so no onset is given. A clear window, in which it stays under 1 just above the plasmon, is looked for only where the plasmon lies under 5 eV.", "The absorption of a small sphere of it in water has no strong, clear peak between 0.5 and 5 eV. The sphere's plasmon needs ε₁ near −3.5 and a small ε₂.", "From 0.64 eV to 0.70 eV the crystal is hyperbolic: ε₁ is negative for one polarisation and positive for another, and in both larger in size than ε₂. The loss matters least at 0.68 eV, where ε is −28 + 22i across c and 19 + 14i along c. Its lower end is set by the positive ε₁, and just beyond it ε is 12 + 14i along c. Its upper end is set by the negative ε₁, and just beyond it ε is −22 + 22i across c."]}, "run_times": {"this_property": ["r²SCAN single point with independent-particle optics (8 atoms, 500 k-points, 108 bands, k·p interpolation between the k-points): 72 s on 4 vCPUs (Intel Xeon)."]}}